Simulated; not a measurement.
{"formula": "CrMnIr2", "space_group": "P4/mmm", "property": "magnetocrystalline anisotropy and orbital moments", "method": {"name": "r²SCAN with spin–orbit coupling, in the projected form, by second variation, summed by tetrahedra", "program": "dft", "known_error": "On 20 ferromagnetic metals in our tests, given their measured structures and orders, it had the measured easy direction for 16 and the anisotropy constant within a factor of two for 10, but another order can reverse its sign. r²SCAN has no unique form for spins that can tilt. On 60 random magnets with small cells, in the DFT code but with smearing, older PAW data and coarser k-meshes, the spin–orbit part in its multicollinear form, which we trust less, differed from the projected form's by a median of 21%, and had the other sign for 6. In the projected form, second variation came within 10% of self-consistent runs for 56 of the 58 of those that had both."}, "notes": ["In the calculated order, spins are opposed in all of the Cr–Mn pairs at 2.72 Å and in none of the Cr–Cr pairs at 3.68 Å. The real crystal's pattern can be another.", "With so heavy an element, second variation can be a third off a self-consistent result.", "The anisotropy is for 0 K, and includes the dipolar energy. We haven't tested the orbital moments against measurements.", "The remaining notes are on the crystal's structure and ground state.", "r²SCAN can give a metal moments that are too large, or that the real one lacks, and can choose the wrong order."], "structure": {"cell": {"a": 3.84, "c": 3.678}, "sites": [["Cr", "1a", 0, 0, 0], ["Mn", "1c", 0.5, 0.5, 0], ["Ir", "2e", 0, 0.5, 0.5]], "relaxed_in": "r²SCAN", "starting_structure": "a calculated one from the Alexandria database"}, "values": {"anisotropy_constant_MJ_per_m3": -25.6, "anisotropy_energy_meV_per_magnetic_atom": -4.3, "easy_plane_at_right_angles_to": "c", "direction_is_clear_of_the_k_point_error": true, "spin_magnetisation_T": 0.09, "orbital_moments_μB": {"spins along c": {"Cr": 0.023, "Mn": 0.048}, "spins along a": {"Cr": 0.053, "Mn": 0.071}}}, "ground_state": {"method": "r²SCAN", "program": "dft", "energy_above_hull_meV_per_atom": 0, "magnetic_order": "ferrimagnetic"}, "notes_on_the_results": {"notes": ["Spin–orbit coupling is added to the collinear state by second variation. In r²SCAN the spin moments within atomic spheres are Cr −2.74, Mn 3.31 μB. The magnetic atoms are taken to be those of Cr and Mn.", "The spins lie in the plane at right angles to c. Along c they cost 4.34 meV per magnetic atom more, so K = −25.63 MJ/m³, to within about 0.45 from the k-points and how they are summed.", "In meV per magnetic atom, the energy along a less that along c is made of −4.32 from spin–orbit coupling in second variation with smearing, −0.08 from removing the smearing and +0.06 from the dipolar fields between the atoms (without a sample's shape). Half the change in each element's spin–orbit energy is Cr +0.12, Mn +0.01, Ir −4.34. That splits what two elements cause together equally between them, and would add up to the first part if second order were exact.", "Orbital moments are means over a site's atoms, projected on orthogonalised (Löwdin) atomic orbitals, in second variation, and positive where parallel to the atom's spin.", "The anisotropy field 2|K|/M would be 747.3 T, but no field, magnetic hardness or energy product is given as a value where μ₀M is under 0.2 T.", "The dipolar part is summed over the spin density of the run without spin–orbit coupling. It leaves out each atom's field on itself, taking an atom to be all the points that lie nearest to it.", "In its projected form, r²SCAN sees the spin density only along the direction that is being tested, so a tilt of the spins away from that direction has no exchange field.", "The finest k-mesh has 5,488 points. The directions' energies are summed on it by tetrahedra, which have no smearing but converge more slowly with the k-mesh. The density, the spin and orbital moments and the elements' shares have a Gaussian smearing of 0.1 eV. The PAW data and the cutoff, of 627 eV, are the defaults of the DFT code."]}, "run_times": {"this_property": ["r²SCAN single point (4 atoms, 686 k-points, spin-polarised): 13 s on 4 vCPUs (Intel Xeon).", "NumPy and SciPy, dipolar sum over the spin density: 2 s on 4 vCPUs (Intel Xeon).", "r²SCAN single point with force-theorem magnetic anisotropy, continued from the converged state (4 atoms, 686 k-points, 5,488-point k-mesh for the non-self-consistent bands, spin-polarised): 1.7 min on 4 vCPUs (Intel Xeon).", "Together these used 7.7 vCPU-minutes."]}}